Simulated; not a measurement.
{"formula": "BiZnO2F", "space_group": "P2_1/m", "property": "band gap under pressure", "method": {"name": "r²SCAN+rVV10, from cells of slightly less and more volume with the shape and atoms relaxed, at 0 K", "program": "dft", "known_error": "In our tests of r²SCAN on nine mostly stiff crystals without moments, the gap's dE/d ln V was on average 1.0 eV from the measured one and its dE/dP 7 meV per GPa, though a soft crystal's error per GPa can be many times that."}, "notes": ["The slopes leave out spin–orbit coupling, which can change them.", "The remaining notes are on the crystal's structure and ground state.", "Without spin–orbit coupling, a wide gap in r²SCAN+rVV10 of an oxide of Bi is typically within about 10% of the measured edge of absorption.", "With spin–orbit coupling a gap in r²SCAN+rVV10 is usually too narrow, so it needn't be nearer the real one than the gap without."], "caution": "Some of these results are doubtful; see the notes after them.", "structure": {"cell": {"a": 4.921, "b": 3.959, "c": 7.356, "beta": 87.54}, "sites": [["Bi", "2e", 0.2444, 0.25, 0.3579], ["Zn", "2e", 0.1312, 0.25, 0.8741], ["O", "2e", 0.9728, 0.25, 0.6133], ["O", "2e", 0.9922, 0.25, 0.1354], ["F", "2e", 0.52, 0.25, 0.8265]], "relaxed_in": "r²SCAN+rVV10", "starting_structure": "a calculated one from the Open Quantum Materials Database"}, "values": {"gap_slope_with_pressure_meV_per_GPa": null, "gap_slope_with_log_volume_eV": null, "least_direct_gap_slope_with_log_volume_eV": 1.56, "hydrostatic_bulk_modulus_GPa": 36.5}, "ground_state": {"method": "r²SCAN+rVV10", "program": "dft", "energy_above_hull_meV_per_atom": 73, "band_gap_eV": 3.36, "band_gap_with_spin_orbit_eV": 3.17, "magnetic_order": "none"}, "notes_on_the_results": {"notes": ["With 2% less and more volume (steps of 0.02 in ln V), and the shape and atoms relaxed, the pressure changes by +0.81 and −0.65 GPa, which is a bulk modulus of 36.5 GPa. Each 1% of volume changes a by 0.91%, b by 0.19% and c by −0.09%, and the angles too.", "The r²SCAN+rVV10 gap changes by +6 meV when squeezed and by +3 meV when stretched. Those make no single slope. The squeezed side alone gives a dE/d ln V of −0.32 eV and the stretched side 0.14, and neither counts as a result.", "The least direct gap changes by −32 meV when squeezed and by +30 meV when stretched, so its dE/d ln V is 1.56 eV and its dE/dP is −42.8 meV per GPa."]}, "run_times": {"this_property": ["r²SCAN+rVV10 relaxation in a fixed cell, 7 runs (10 atoms, 280 k-points): from 12 s (6 steps) to 33 s (7 steps) on 16 vCPUs, summing to 2.2 min.", "r²SCAN+rVV10 single point with band energies, 3 runs (10 atoms, 72 k-points): from 15 s (bands at 64 k-points) to 18 s (bands at 76 k-points) on 4 vCPUs (Intel Xeon), summing to 49 s.", "Together these used 38 vCPU-minutes."]}}